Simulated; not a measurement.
{"film": "hydrogenated amorphous carbon (a-C:H) with 36% H", "gas": "Kr", "method": "Plane-wave PAW DFT in VASP 6.6.1, at Γ, in fixed periodic cells with one neutral molecule or atom of the gas. The learned potential PET-MAD-S 1.6, with D3, proposed the sites and paths, and chose the optimiser's steps. Any structure here was then relaxed on r²SCAN+rVV10's own forces, with a cutoff of 400 eV and VASP's standard PAW datasets for most non-metals. Those settings also gave the vibrations, and leave multiple bonds such as N₂'s about 1% too long. Energies are single points at those structures, with more accurate datasets and a cutoff of 600 eV, in r²SCAN+rVV10, rev-vdW-DF2, PBE0-D3(BJ) and r²SCAN. The last lacks long-range dispersion, and any of them may prefer another site or path than the first's. Spin is assumed to be absent. Energies have no zero-point or thermal term, unless they say so.", "cells": "The film is modelled by 5 periodic cells, with no surface, which were chosen from 12 for a low energy and a wide gap. Each was built from chosen groups, with no dangling bond, by Wooten, Winer and Weaire's bond switching on our own rough springs, at a chosen 1.75 g/cm³, so its chemistry is assumed, and a deposited film has more defects. The learned potential PET-MAD-S 1.6 then relaxed each, with or without a brief anneal, and kept whichever of 20 or more local disturbances lowered it, and r²SCAN+rVV10 relaxed it to zero stress. This case tried 5 of them, with their atoms relaxed again in VASP.", "check_against_measurements": "This case has no verdict of its own. r²SCAN+rVV10's medians, with zero-point energy, were compared with measurements by marks that were set beforehand. For He, Ne, H₂, O₂, Ar and N₂ in plain, melt-quenched amorphous SiO₂ they're 0.07 eV from silica glass's heats of solution on average, and five bind too strongly. That passes the mark of 0.1 eV, but is 64% of their mean size, so it shows little more than that they're small. SiO₂ of ordinary density that was built by bond switching does the same.", "known_errors": "These are in r²SCAN+rVV10, with percentages of the values' mean size. A case's cells scatter by 0.12 eV (33%) on average, as a standard deviation, so a median of five is itself rough. In cells of 22 films, nearly all of light elements, eight k-points, relaxing at the final settings, or single points in a second code (our DFT code) each moved the value by at most 0.006 eV (under 2%) on average, as did eight copies of the cell with one molecule, in the learned potential. A harder search from another seed found a site more than 0.05 eV lower in 1 of 30 cells, by 0.38 eV (57% of that one).", "film_alone": {"atoms_in_a_cell": {"C": 96, "H": 54}, "density_g_per_cm3": 1.79, "median_gap_at_Γ_eV": {"r²SCAN+rVV10": 2.04, "rev-vdW-DF2": 1.89, "PBE0-D3(BJ)": 3.52, "r²SCAN": 2.05}}, "definitions": "A cell's energy of solution is that of moving one molecule or atom from the vacuum to the lowest site found in that cell, and is negative where it binds. The gas has to stay whole, with no new covalent bond, though it may bind to a metal's ion, and H₂O, NH₃, HF and H₂ to any cation. The potential relaxed it from dozens of starts in each cell, and r²SCAN+rVV10 from the lowest few of those. A real film also has rare sites that cells so small lack, which could hold the first of a gas more tightly. The gas's vibrations are harmonic, with the film held. One whose force constant is negative or under 0.05 eV/Å² is listed as soft, and is raised to that wherever it's used. The film's strain energy is that of its atoms as they stand, with the gas taken away, minus the relaxed film's. Two of the film's atoms count as bonded up to 0.33 Å beyond their covalent radii's sum, but not a metal to a metal, Si or Ge, nor two cations that only share an edge. A bond is listed as broken or made only if their distance also changes by more than 0.5 Å.", "cells_with_a_value": 5, "median_energy_of_solution_eV": {"r²SCAN+rVV10": -0.3, "rev-vdW-DF2": -0.26, "PBE0-D3(BJ)": -0.25, "r²SCAN": 0.02}, "methods_with_dispersion_agree": {"on_the_sign": true, "spread_eV": 0.05, "as_a_percent_of_r²SCAN+rVV10's": 17}, "r²SCAN+rVV10's_median_with_the_gas's_zero-point_energy_eV": -0.28, "by_cell": {"cell 1": {"energy_above_the_free_gas_eV": {"r²SCAN+rVV10": 0.11, "rev-vdW-DF2": 0.19, "PBE0-D3(BJ)": 0.14, "r²SCAN": 0.43}, "r²SCAN+rVV10": {"zero-point_energy_above_the_free_gas's_eV": 0.02, "gas's_wavenumbers_per_cm": [40, 90, 120], "nearest_contacts_Å": "Kr···H 2.60, Kr···H 2.61, Kr···H 2.63, Kr···H 2.83, Kr···H 2.89, Kr···H 2.89", "gas's_Bader_charge": 0.0, "from_its_centre_to_the_untouched_film's_nearest_atom_Å": 2.38, "film's_largest_move_Å": "H 0.27", "film's_strain_energy_eV": 0.07, "film's_bonds_changed": "none", "film's_atoms_within_4_Å_of_that_centre": "H 0.35 -0.48 -2.53; H 1.81 -1.43 1.24; H -1.75 1.36 -1.40; H 1.85 0.30 -2.12; H -0.25 1.29 -2.57; H -0.34 -2.76 0.81; H -2.24 -1.31 -1.31; H -0.92 -1.62 2.35; H -1.93 2.23 0.58; H -1.19 -0.92 -2.63; H 0.06 2.24 2.18; C 0.35 0.31 3.11; C 1.40 -0.42 -2.81; C -0.27 1.48 2.87; C 2.30 -0.98 2.09; H 2.01 2.30 1.26; C -2.80 1.08 -1.48; C 1.70 -0.14 2.94; C -2.23 -1.15 -2.39; H 2.58 -2.39 -0.21; C -2.91 0.99 1.92; C -3.12 -0.33 1.94; C -2.99 2.00 0.81; C -0.15 -3.74 0.35; H 3.13 2.12 -0.10; C 2.03 -1.76 -2.68; C 0.07 -3.29 -2.04; C -3.58 1.46 -0.47; C -1.32 -1.55 3.38; C -0.71 -3.75 -1.04; C 1.56 -3.07 -1.96; C -0.37 1.81 -3.53"}}, "cell 2": {"energy_above_the_free_gas_eV": {"r²SCAN+rVV10": -0.3, "rev-vdW-DF2": -0.26, "PBE0-D3(BJ)": -0.25, "r²SCAN": 0.02}, "r²SCAN+rVV10": {"zero-point_energy_above_the_free_gas's_eV": 0.01, "gas's_wavenumbers_per_cm": [20, 60, 90], "nearest_contacts_Å": "Kr···H 2.71, Kr···H 2.71, Kr···H 2.82, Kr···H 2.84, Kr···H 2.84, Kr···H 2.96", "gas's_Bader_charge": 0.0, "from_its_centre_to_the_untouched_film's_nearest_atom_Å": 2.65, "film's_largest_move_Å": "H 0.06", "film's_strain_energy_eV": 0.01, "film's_bonds_changed": "none", "film's_atoms_within_4_Å_of_that_centre": "H 0.33 -2.64 0.50; H 0.14 1.99 -1.83; H 1.94 -1.85 0.89; H -1.18 2.58 0.20; H 2.62 0.93 -0.57; H -2.90 0.36 -0.47; H 1.48 2.83 0.00; H 1.58 -0.95 -2.66; H -2.13 1.33 -2.31; C 0.83 -1.85 2.76; H -1.08 -3.18 -0.97; C -3.04 -1.78 -0.02; C 2.01 -2.19 1.93; C -3.53 -0.35 0.11; C -2.57 -2.20 1.23; H -0.70 0.24 3.63; C -3.34 -0.06 1.61; H 2.44 0.20 2.80; C -2.78 -1.26 2.18; C 0.12 -3.68 0.72; C 0.07 3.00 -2.25; C 3.48 0.73 -1.21; C -1.29 3.59 -0.22; C -0.34 -2.48 2.88; H 1.53 0.61 -3.47; C 2.19 -0.24 -3.23; H 2.82 -2.54 -1.08"}}, "cell 3": {"energy_above_the_free_gas_eV": {"r²SCAN+rVV10": -0.34, "rev-vdW-DF2": -0.32, "PBE0-D3(BJ)": -0.31, "r²SCAN": -0.04}, "r²SCAN+rVV10": {"zero-point_energy_above_the_free_gas's_eV": 0.01, "gas's_wavenumbers_per_cm": [40, 40, 60], "nearest_contacts_Å": "Kr···H 2.81, Kr···H 2.87, Kr···H 2.92, Kr···H 2.93, Kr···H 3.03, Kr···H 3.03", "gas's_Bader_charge": 0.0, "from_its_centre_to_the_untouched_film's_nearest_atom_Å": 2.79, "film's_largest_move_Å": "H 0.12", "film's_strain_energy_eV": 0.01, "film's_bonds_changed": "none", "film's_atoms_within_4_Å_of_that_centre": "H 0.92 2.41 1.12; H -1.71 1.41 -1.83; H -0.12 0.43 -2.88; H 1.43 -2.52 -0.39; H -1.16 -2.55 1.15; H -1.65 -1.26 2.21; H -2.02 2.37 -0.01; H 2.73 -0.94 1.20; H -0.70 -0.36 3.32; C -1.72 -2.34 2.06; H -2.46 0.71 2.67; C 0.10 1.31 -3.48; H 0.55 -1.44 -3.39; H -2.84 -2.12 -1.15; C 1.69 -3.35 0.29; H 2.57 -0.06 -2.80; H 1.73 2.21 -2.56; C 1.86 -2.86 1.68; H 2.99 2.27 -0.61; H -2.92 1.97 1.46; C 1.66 3.07 1.57; C 2.82 -1.78 1.89; C -2.64 1.67 -2.34; H 0.02 3.45 -1.95; H 3.32 1.74 1.31; H 2.85 0.47 2.77"}}, "cell 4": {"energy_above_the_free_gas_eV": {"r²SCAN+rVV10": 0.54, "rev-vdW-DF2": 0.63, "PBE0-D3(BJ)": 0.55, "r²SCAN": 0.87}, "r²SCAN+rVV10": {"zero-point_energy_above_the_free_gas's_eV": 0.02, "gas's_wavenumbers_per_cm": [80, 100, 150], "nearest_contacts_Å": "Kr···H 2.44, Kr···H 2.52, Kr···H 2.54, Kr···H 2.58, Kr···H 2.61, Kr···H 2.64", "gas's_Bader_charge": 0.01, "from_its_centre_to_the_untouched_film's_nearest_atom_Å": 2.34, "film's_largest_move_Å": "H 0.28", "film's_strain_energy_eV": 0.16, "film's_bonds_changed": "none", "film's_atoms_within_4_Å_of_that_centre": "H 0.86 2.10 0.90; H 2.20 -1.17 0.39; H -0.48 1.43 2.05; H -1.55 -1.66 -1.24; H -2.20 0.39 -1.35; H 1.64 0.02 -2.06; H 1.00 -2.11 1.27; H -1.30 2.32 -0.11; H -2.67 -0.55 0.03; H 1.01 -2.22 -1.35; H 0.64 1.38 -2.53; C 1.88 -2.20 0.63; C -3.04 0.21 -0.67; H 0.17 -0.06 3.12; C -2.16 2.21 0.53; C 1.65 0.98 -2.59; C 1.52 -2.91 -0.66; C -3.19 1.39 0.24; C 1.34 3.07 1.08; C -1.64 -1.11 2.92; H 2.97 1.88 0.52; H -1.35 -2.10 2.56; C -0.96 2.10 2.76; C -2.20 -2.40 -1.71; H -0.02 3.75 -0.46; C -0.73 -0.25 3.74; C 2.70 1.86 -1.97; C -2.80 -0.53 2.61; H 1.10 -1.18 -3.53; H -1.85 -3.53 0.07; C 2.68 2.94 0.35; C -2.18 2.72 1.96"}}, "cell 5": {"energy_above_the_free_gas_eV": {"r²SCAN+rVV10": -0.4, "rev-vdW-DF2": -0.39, "PBE0-D3(BJ)": -0.36, "r²SCAN": -0.09}, "r²SCAN+rVV10": {"zero-point_energy_above_the_free_gas's_eV": 0.01, "gas's_wavenumbers_per_cm": [30, 30, 60], "nearest_contacts_Å": "Kr···H 2.90, Kr···H 2.92, Kr···H 2.98, Kr···H 3.00, Kr···H 3.05, Kr···H 3.15", "gas's_Bader_charge": 0.0, "from_its_centre_to_the_untouched_film's_nearest_atom_Å": 2.89, "film's_largest_move_Å": "H 0.01", "film's_strain_energy_eV": 0.0, "film's_bonds_changed": "none", "film's_atoms_within_4_Å_of_that_centre": "H -0.38 -2.50 1.43; H -0.48 -0.39 -2.86; H -0.49 -0.50 2.89; H -1.66 1.77 -1.75; H 1.05 0.86 -2.73; H 2.01 2.17 1.08; H 2.81 0.31 -1.43; H -2.59 1.88 0.27; H 1.24 0.68 3.14; H 0.58 -3.42 -0.37; H -1.56 2.04 2.43; H -1.78 -3.32 0.26; H -0.35 1.26 3.55; H -1.42 -3.10 -1.76; C 1.91 1.49 -2.98; C -0.02 -3.18 2.21; C -2.67 2.81 -0.29; H -3.87 -0.53 0.02; C 2.64 -0.88 2.76; C -1.14 -0.65 -3.70; C -2.30 2.67 -1.76; C -0.51 -1.16 3.76; C 3.16 0.93 -2.26; H 1.39 3.30 -1.77"}}}, "run_times": ["r²SCAN+rVV10 relaxation and vibrations of the free gas, in VASP (1 atoms): 47 s on 16 vCPUs (AMD EPYC).", "single points in r²SCAN+rVV10, then rev-vdW-DF2, then r²SCAN, then PBE0-D3(BJ), in VASP, 16 runs (1 to 151 atoms): 177 to 1,408 s each on 16 vCPUs (AMD EPYC, Intel Xeon).", "r²SCAN+rVV10 relaxation of the film alone, in VASP, 8 runs (150 atoms): 154 to 352 s each on 16 vCPUs (AMD EPYC, Intel Xeon).", "the search for sites and paths with the learned potential PET-MAD-S 1.6, 5 runs (151 atoms): 1,106 to 5,766 s each on 16 vCPUs (AMD EPYC, Intel Xeon).", "r²SCAN+rVV10 relaxation of the gas at a site, in VASP, 11 runs (151 atoms): 124 to 564 s each on 16 vCPUs (AMD EPYC, Intel Xeon).", "r²SCAN+rVV10 search for the saddle at a top, in VASP, 13 runs (151 atoms): 281 to 463 s each on 16 vCPUs (AMD EPYC, Intel Xeon).", "r²SCAN+rVV10 relaxations from both sides of the highest top, in VASP, 5 runs (151 atoms): 951 to 1,909 s each on 16 vCPUs (AMD EPYC).", "single points in r²SCAN+rVV10, in VASP, 10 runs (150 atoms): 169 to 292 s each on 16 vCPUs (AMD EPYC, Intel Xeon).", "r²SCAN+rVV10 vibrations of the gas in the held film, in VASP, 10 runs (151 atoms): 300 to 454 s each on 16 vCPUs (AMD EPYC, Intel Xeon)."]}